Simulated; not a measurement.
{"formula": "Pt2AuAl", "space_group": "P4/mmm", "property": "relaxed structure and formation energy", "method": {"name": "r²SCAN", "program": "our DFT code", "known_error": "On alloys and other crystals with few anions or none in our tests, it missed measured formation enthalpies by 0.05 eV per atom and volumes by 1.5% on average. Its competing phases and elements may have used any of our builds. Put on one zero, their energies agreed within 0.13 meV per atom in nine of ten, but about one magnetic run in fifty ended in another state."}, "notes": ["A learned potential took the relaxation's first steps, and DFT finished it. No distortion of lower symmetry was looked for, except any that an order of spins or orbitals brings, so the crystal may be unstable against one.", "The values with spin–orbit coupling rest on a further run, with no atom moved. All the others leave it out. In our tests on six compounds, our DFT code and VASP differed by 0.01 eV per atom on average in the coupling's effect on the formation energy.", "The hull is built from a list of measured and predicted phases of these elements, in the same method. Most of those were relaxed by a learned potential and then loosely by DFT, which in a few left the potential's cell as it was.", "In our tests the cohesive energies of 22 transition metals missed by 0.4 eV per atom on average, and a compound carries its elements' errors in proportion.", "The states at the Fermi level are averaged over about 0.1 eV.", "The formation energy is relative to fcc Pt, fcc Au and fcc Al."], "structure": {"cell": {"a": 2.884, "c": 7.361}, "sites": [["Pt", "2g", 0, 0, 0.2849], ["Au", "1c", 0.5, 0.5, 0], ["Al", "1d", 0.5, 0.5, 0.5]], "relaxed_in": "r²SCAN", "before_relaxation": {"source": "a calculated one from the Alexandria database", "space_group": "P4/mmm", "cell": {"a": 2.92, "c": 7.356}, "sites": [["Pt", "2g", 0, 0, 0.2851], ["Au", "1c", 0.5, 0.5, 0], ["Al", "1d", 0.5, 0.5, 0.5]]}}, "values": {"formation_energy_eV_per_atom": -0.657, "energy_above_hull_meV_per_atom": 22, "cohesive_energy_eV_per_atom": 5.25, "band_gap_eV": 0.0, "states_at_fermi_level_per_eV_per_atom": 0.24, "unenhanced_sommerfeld_coefficient_mJ_per_K2_per_mol_of_atoms": 0.56, "density_g_per_cm3": 16.66, "volume_Å3_per_atom": 15.31, "magnetic_order": "none", "formation_energy_with_spin_orbit_eV_per_atom": -0.625, "band_gap_with_spin_orbit_eV": 0.0, "states_at_fermi_level_with_spin_orbit_per_eV_per_atom": 0.25, "dimensions_of_bonding": 3, "is_polar": false, "nearest_neighbours_Å": {"Pt–Al": 2.58, "Au–Au": 2.88}, "neighbours": {"Pt": "4 Al at 2.58 Å, 4 Pt at 2.88 Å and 4 Au at 2.93 Å", "Au": "4 Au at 2.88 Å and 8 Pt at 2.93 Å [cuboctahedron]", "Al": "8 Pt at 2.58 Å and 4 Al at 2.88 Å [distorted cuboctahedron]"}, "shortest_distances_of_other_pairs_Å": {"Au–Al": 3.68}, "lowest_mixture_of_other_formulas": [{"formula": "Pt2Al", "space_group": "Pmma", "share_of_atoms": 0.75, "formation_energy_eV_per_atom": -0.906, "structure_is_from": "the Materials Project"}, {"formula": "Au", "share_of_atoms": 0.25}], "energy_above_that_mixture_meV_per_atom": 22}, "notes_on_the_results": {"notes": ["Another structure of this formula, one built by analogy with a form of Pt₂CuAl, in space group P4/mmm too but with its atoms arranged differently, lies 79 meV per atom above the crystal.", "No lower state came from starting with parallel spins."]}, "run_times": {"relaxation_and_ground_state": ["The learned potential PET-MAD, first guess at the structure, which DFT may not use (4 atoms): 14 s on 4 vCPUs (AMD EPYC).", "Our DFT code, r²SCAN single point, 4 runs (4 atoms): from 6 s (128 k-points, spin-polarised) to 7 s (486 k-points, spin-polarised, light settings) on 4 vCPUs (AMD EPYC), summing to 26 s.", "Our DFT code, r²SCAN relaxation (4 atoms, 588 k-points, 5 steps): 12 s on 4 vCPUs (AMD EPYC).", "Our DFT code, r²SCAN relaxation (4 atoms, 3,468 k-points, 5 steps): 12 s on 16 vCPUs (AMD EPYC).", "Our DFT code, r²SCAN single point with band energies (4 atoms, 726 k-points, bands at 329 k-points): 10 s on 4 vCPUs (AMD EPYC).", "Our DFT code, r²SCAN single point with density of states (4 atoms, 2,250 k-points): 16 s on 4 vCPUs (AMD EPYC).", "Our DFT code, r²SCAN+SOC single point with density of states (4 atoms, 2,250 k-points): 16 s on 16 vCPUs (AMD EPYC).", "Together these used 13 vCPU-minutes."]}}